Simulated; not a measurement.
{"formula": "C13H8CuF3N2Se", "space_group": "C2/m", "property": "refractive index and optical absorption", "method": {"name": "r²SCAN+rVV10 by independent particles, moved to HSE06's gap, without excitons, local fields, phonons or spin–orbit coupling", "program": "dft", "known_error": "In our tests on three crystals of molecules or rare-gas atoms the refractive index was 6 to 9% too high, partly because their relaxed cells are denser than the measured ones."}, "notes": ["The onsets rest on HSE06's gap, which is too narrow in such crystals, and leave out excitons, which lower a real edge and so take back much of that error, or reverse it. In our two tests, that gap lay 0.3 and 0.4 eV above the measured edge of absorption.", "Coordinates of k are in the reciprocal axes of the conventional cell.", "The remaining notes are on the crystal's structure and ground state.", "r²SCAN+rVV10 puts Cu's and Ag's filled d levels too high, so such a compound's gap is typically 0.6 to 1.1 eV too narrow, and can close."], "caution": "Some of these results are doubtful; see the notes after them.", "structure": {"cell": {"a": 9.819, "b": 17.876, "c": 7.83, "beta": 114.78}, "sites": [["N", "8j", 0.0547, 0.1554, 0.8694], ["H", "8j", 0.056, 0.4117, 0.8846], ["H", "8j", 0.1342, 0.0996, 0.7005], ["H", "8j", 0.1577, 0.3399, 0.6886], ["H", "8j", 0.2066, 0.2138, 0.5815], ["Cu", "4g", 0, 0.0708, 0], ["C", "4i", 0.2407, 0, 0.4316], ["C", "8j", 0.0304, 0.3598, 0.9363], ["C", "8j", 0.0304, 0.2228, 0.9314], ["C", "8j", 0.0631, 0.2913, 0.867], ["C", "8j", 0.1163, 0.1542, 0.7473], ["C", "8j", 0.1289, 0.2882, 0.7383], ["C", "8j", 0.1562, 0.2192, 0.6802], ["Se", "4i", 0.2229, 0, 0.1742], ["F", "4i", 0.1079, 0, 0.4445], ["F", "8j", 0.1833, 0.4395, 0.4691]], "relaxed_in": "r²SCAN+rVV10", "starting_structure": "a measured one from the Crystallography Open Database"}, "values": {"refractive_index_at_long_wavelengths": 1.94, "electronic_permittivity": 3.75, "refractive_index_at_589_nm": 2.1, "refractive_index_at_589_nm_by_polarisation": {"at 48° from a": 1.63, "along b": 2.29, "at 23° from c": 2.32}, "birefringence_at_long_wavelengths": 0.486, "birefringence_at_589_nm": 0.699, "abbe_number": null, "onset_of_direct_absorption_at_1_per_μm_eV": 1.97, "onset_above_band_gap_eV": 0.14, "onset_of_direct_absorption_at_10_per_μm_eV": 2.42, "direct_absorption_at_589_nm_per_μm": 0.57, "efficiency_of_an_ideal_solar_cell_0.5_μm_thick_by_direct_absorption_percent": 18.7}, "ground_state": {"method": "r²SCAN+rVV10", "program": "dft", "energy_above_hull_meV_per_atom": 297, "magnetic_order": "none"}, "notes_on_the_results": {"notes": ["Every transition is moved up by 0.93 eV, which makes the least direct gap 1.83 eV, as in HSE06. That is also its band gap.", "The transition across r²SCAN+rVV10's least direct gap, at the zone-boundary point k = (0, 1, 0.5), is forbidden or nearly so: its Kane energy 2|p|²/m is under 0.01 eV. The first transition at that point whose mean Kane energy is 1 eV or more lies 2.43 eV higher.", "Some polarisation reaches 1 per μm at 1.91 eV, and at 2.36 eV all of them do, a spread of 0.46 eV. The first polarisation lies nearly perpendicular to the bc plane and the last at 55° from a, 21° apart. In between, the strongest absorption falls back to 0.43 per μm, at 2.16 eV.", "Up to 9 eV, the mean ε₂, smoothed by 0.1 eV, has 5 peaks, of which the lowest in energy and the most prominent are 1.9 at 2.5 eV, 1.0 at 3.3 eV, 4.1 at 4.5 eV and 2.6 at 8.2 eV.", "Light of 589 nm lies above the direct gap, so the index there is the real part of a complex one, which we haven't tested and which can change fast with the wavelength. The mean index doesn't rise from 656 nm to 486, where it is 2.10 and 2.10, so it has no Abbe number.", "Sunlight (AM1.5G) offers 18.7 mA/cm² above the band gap of 1.83 eV, of which a film 500 nm thick on a mirror, with no reflection at its front, absorbs 13.3. With only the radiative loss of a perfect absorber with that gap, a film's efficiency would be 18.7%. That is as uncertain as the absorption near the edge.", "The shift exceeds the gap that it corrects, so the strength of the absorption near the edge is uncertain. Local fields, which are strong in a molecule or a molecular ion, would lower the index most along its bonds, and can halve the birefringence.", "The remaining notes are on the crystal's structure and ground state.", "Its volume ends 5% smaller than in the measured structure from which it began. The calculation leaves out thermal and zero-point expansion."]}, "run_times": {"this_property": ["HSE06 single point with band energies (56 atoms, 24 k-points, bands at 3 k-points): 80 s on 32 vCPUs (Intel Xeon).", "r²SCAN+rVV10 single point with independent-particle optics (56 atoms, 48 k-points, 271 bands, k·p interpolation between the k-points): 2.0 min on 16 vCPUs (Intel Xeon).", "r²SCAN+rVV10 single point with independent-particle optics (56 atoms, 48 k-points, 1 k-point for the optics, 68 empty bands): 94 s on 16 vCPUs (Intel Xeon).", "Together these used 99 vCPU-minutes."]}}